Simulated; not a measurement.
{"molecule": "Mo(tBu)F5", "what": "The cross section and rate for the ionisation of (tert-butyl)pentafluoromolybdenum by electrons, with its polarisability, in the gas", "formula": "C4H9F5Mo", "ligands": {"tBu": "tert-butyl"}, "about": "Each species is calculated as one molecule in vacuum, in its lowest form found. Molecules are chosen to fill series, and some have never been made.", "series": ["The ions of MoF5X, in the gas"], "method": {"structure": "The lowest form found of the neutral, a singlet, from starts that the learned potential OrbMol-v2 proposed. It was relaxed in ωB97X-D3(BJ), in PySCF.", "cross_section": "The binary-encounter-Bethe (BEB) model of Kim and Rudd (Phys. Rev. A 50, 3954), a formula with no fitted constant, on the binding and kinetic energies of Hartree–Fock orbitals from PySCF 2.15.1. Those are in def2-TZVP. The level with the largest share (99%) of the orbital that ωB97X-D3(BJ)'s ion lacks is moved to ωB97M-V's vertical ionisation energy, as is any that lies above that, and the others keep Hartree–Fock's energies, which are often too deep. The rates depend strongly on those levels, so they're rougher than the peak. It's the total over all the ions that a collision gives, but leaves out excitation followed by autoionisation. Orbitals of like energies are listed together. Atoms beyond Ne have that basis uncontracted, and SBKJC core potentials, after Huo and Kim (Chem. Phys. Lett. 319, 576). Ionisation from those cores is left out.", "on_G₀W₀'s_levels": "The same sum, on ωB97X-D3(BJ)'s orbitals in that basis, with their binding energies from PySCF's G₀W₀ (density-fitted, by analytic continuation), and with no level moved. Each estimates a band of the photoelectron spectrum, without spin–orbit coupling, though beyond about 20 eV a real band often breaks up into satellites. Levels that DFT puts deeper than 40 eV only keep DFT's energies, and are marked so. A level's make-up is Löwdin's, in the free atoms' orbitals.", "dipole_and_polarisability": "ωB97M-V without its VV10 term, in PySCF, with all electrons in x2c-TZVPPall and diffuse functions. The polarisability is the electronic part alone, from the dipole in small static fields."}, "checks_against_measurements": ["On 1 measured peak cross section of a transition metal's compound, BEB on Hartree–Fock's levels is off by 0.30 Å² (2.0%), but that is too few to judge. BEB on G₀W₀'s levels is off by 9.7%.", "The rates, and the cross sections away from the peak, aren't checked.", "On 23 measured first photoelectron bands of transition metals' compounds (mostly closed shells), G₀W₀ is off by a mean of 0.25 eV (2.6%) and at most 0.7 eV, which passes the limit of 5% that was set beforehand. Their deeper levels aren't checked.", "On 16 measured polarisabilities (of hydrides, halides, three metallocenes and OsO4), ωB97M-V is off by a mean of 0.31 Å³ (3.6%), which passes the limit of 6% that was set beforehand, as do its trends. It had no case like this one, so this counts as unchecked."], "vertical_ionisation_energy_eV": {"ωB97M-V": 10.28, "PBE0-D3(BJ)": 10.1, "r²SCAN-D4": 9.8, "B2GP-PLYP-D3(BJ)": 10.24}, "Hartree–Fock_orbitals_[binding_eV,kinetic_eV,electrons]": [[11.9, 53.9, 2, "moved to the ionisation energy"], [14.3, 34.8, 4], [15.2, 33.5, 4], [15.8, 32.7, 2], [16.5, 84.7, 2], [16.7, 66.2, 2], [16.8, 73.1, 4], [17.1, 80.9, 2], [17.2, 62.5, 2], [17.5, 83.4, 2], [17.7, 53.7, 2], [17.9, 61.1, 2], [18.3, 78.8, 6], [19.0, 57.5, 2], [19.7, 70.2, 4], [20.0, 69.8, 2], [20.6, 73.9, 4], [21.7, 38.0, 2], [26.7, 35.2, 4], [31.0, 35.7, 2], [42.2, 107.6, 6], [43.1, 104.5, 4], [57.4, 51.3, 6], [88.9, 33.5, 2], [306.9, 435.9, 8], [715.5, 1013.4, 10]], "BEB_cross_section_Å²": {"12 eV": 0.154, "15 eV": 0.497, "20 eV": 2.71, "30 eV": 8.31, "50 eV": 14.2, "70 eV": 16.4, "100 eV": 17.2, "200 eV": 15.2, "500 eV": 9.71, "1000 eV": 6.1}, "its_peak": {"eV": 101, "Å²": 17.2}, "BEB_rate_coefficient_for_Maxwellian_electrons_m³_per_s": {"kT = 2 eV": {"value": 1.1e-16, "with_the_methods'_highest_and_lowest_ionisation_energies": [1.1e-16, 1.3e-16]}, "kT = 3 eV": {"value": 1.2e-15, "with_the_methods'_highest_and_lowest_ionisation_energies": [1.2e-15, 1.3e-15]}, "kT = 5 eV": {"value": 1.1e-14, "with_the_methods'_highest_and_lowest_ionisation_energies": [1.1e-14, 1.1e-14]}, "kT = 10 eV": {"value": 7.9e-14, "with_the_methods'_highest_and_lowest_ionisation_energies": [7.9e-14, 8.1e-14]}}, "on_G₀W₀'s_levels": {"G₀W₀_levels_[binding_eV,kinetic_eV,electrons,make-up]": [[10.5, 53.9, 2, "38% C 2p, 26% Mo 4d"], [12.9, 36.5, 4, "70% C 2p, 24% H 1s"], [13.7, 47.4, 2, "45% C 2p, 28% H 1s"], [13.7, 55.7, 2, "39% F 2p, 37% C 2p"], [14.0, 78.0, 2, "75% F 2p"], [14.2, 56.3, 2, "44% F 2p, 33% C 2p"], [14.4, 62.3, 2, "54% F 2p, 28% C 2p"], [14.5, 78.9, 6, "82% F 2p"], [14.9, 78.6, 4, "86% F 2p"], [15.6, 75.6, 4, "80% F 2p"], [15.9, 56.2, 6, "50% F 2p, 31% C 2p"], [16.8, 49.4, 2, "41% F 2p, 40% C 2p"], [17.0, 66.8, 4, "64% F 2p, 20% Mo 4d"], [17.2, 64.2, 2, "63% F 2p, 21% Mo 4d"], [17.8, 73.7, 4, "70% F 2p, 22% Mo 4d"], [19.0, 37.8, 2, "35% C 2p, 28% C 2s"], [23.1, 35.9, 4, "47% C 2s, 32% H 1s"], [26.2, 36.2, 2, "65% C 2s"], [35.8, 108.7, 8, "92% F 2s"], [36.7, 104.4, 2, "85% F 2s"], [50.7, 50.7, 6, "95% Mo 4p", "DFT's"], [77.9, 33.5, 2, "97% Mo 4s", "DFT's"], [280.4, 435.5, 8, "99% C 1s", "DFT's"], [674.1, 1012.8, 10, "100% F 1s", "DFT's"]], "BEB_cross_section_Å²": {"12 eV": 0.131, "15 eV": 0.924, "20 eV": 4.73, "30 eV": 11.4, "50 eV": 18.0, "70 eV": 20.3, "100 eV": 20.9, "200 eV": 18.1, "500 eV": 11.4, "1000 eV": 7.12}, "its_peak": {"eV": 95, "Å²": 20.9}, "BEB_rate_coefficient_for_Maxwellian_electrons_m³_per_s": {"kT = 2 eV": 1.6e-16, "kT = 3 eV": 1.9e-15, "kT = 5 eV": 1.7e-14, "kT = 10 eV": 1.1e-13}, "agreement": "Its first level, at 10.47 eV, is 2% above ωB97M-V's vertical ionisation energy. Its peak is 22% above that on Hartree–Fock's levels, and its rate at kT = 3 eV is 60% above theirs."}, "in_ωB97M-V": {"dipole_moment_D": 4.04, "mean_polarisability_Å³": 15.0}, "atoms_in_ωB97X-D3(BJ)_Å": "Mo 0.000 0.000 0.000; C 0.466 -0.194 -2.805; C -0.255 -1.146 -1.839; C -1.731 -1.284 -2.204; C 0.394 -2.519 -1.721; H 1.555 -0.194 -2.671; H 0.094 0.842 -2.737; H 0.242 -0.533 -3.831; H -2.220 -0.313 -2.353; H -2.285 -1.846 -1.442; H -1.789 -1.847 -3.151; H -0.068 -3.101 -0.908; H 1.477 -2.464 -1.554; H 0.218 -3.071 -2.660; F -1.310 -1.203 0.540; F 1.713 -0.564 -0.343; F 0.750 1.687 -0.095; F 0.476 -0.264 1.753; F -1.459 0.961 -0.569", "run_times": ["ωB97X-D3(BJ) relaxations of a neutral species, with its vibrations, and its single points in four functionals and with spin–orbit coupling, and its ions at that structure, its Hartree–Fock orbitals and its dipole in small fields, in PySCF (19 atoms): 1,205 s on 16 vCPUs (AMD EPYC).", "ωB97X-D3(BJ) single points of a neutral and its cation, with the neutral's Hartree–Fock orbitals and G0W0 levels, in PySCF (19 atoms): 307 s on 16 vCPUs (AMD EPYC)."]}